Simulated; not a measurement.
{"formula": "MgB2C2", "space_group": "Cmce", "property": "electronic permittivity and Born charges", "method": {"name": "HSE06 perturbation theory, with the ions held, on the structure from r²SCAN", "program": "dft", "known_error": "In our tests of HSE06 on 19 crystals without moments, the electronic permittivity was typically 2% from the measured one, and at worst 35% too low."}, "notes": ["The indices and the reflectance, at normal incidence, hold well below the gap and above the vibrations, and the polarisability is by Clausius and Mossotti's relation. A single permittivity is a mean over directions, and the single index and the reflectance follow from the mean electronic permittivity. The principal indices are listed lowest first, and the birefringence is their spread.", "Tensors have x along a and y in the plane of a and b, and a Born tensor is that of the atom at its site's listed position, with a row for each direction of the field. An element's sites are numbered in the structure's order.", "The structure's stability wasn't tested in HSE06.", "The remaining notes are on the crystal's structure and ground state.", "The gap in r²SCAN is typically 20 to 30% too narrow, by our tests."], "caution": "Some of these results are doubtful; see the notes after them.", "values": {"electronic_permittivity": 7.88, "refractive_index": 2.81, "principal_refractive_indices": [2.336, 3.014, 3.016], "birefringence": 0.68, "reflectance_below_the_gap": 0.225, "electronic_polarisability_Å3_per_formula_unit": 7.9, "electronic_permittivity_tensor": [[9.1, 0, 0], [0, 9.08, 0], [0, 0, 5.46]], "born_charges_e": [{"site": "Mg1", "mean": 2.02, "tensor": [[1.77, 0, 0], [0, 1.7, -0.06], [0, 0.12, 2.59]]}, {"site": "Mg2", "mean": 1.96, "tensor": [[1.43, 0, 0], [0, 1.72, 0.06], [0, -0.02, 2.72]]}, {"site": "B1", "mean": 1.68, "tensor": [[2.53, 0, 0.17], [0, 2.35, 0], [0.25, 0, 0.16]]}, {"site": "B2", "mean": 1.37, "tensor": [[1.95, 0, 0], [0, 2.12, -0.23], [0, 0.11, 0.05]]}, {"site": "B3", "mean": 1.55, "tensor": [[2.33, -0.5, -0.18], [-0.34, 2.23, -0.09], [-0.32, -0.35, 0.08]]}, {"site": "C1", "mean": -2.6, "tensor": [[-3.32, 0, 0.56], [0, -3.18, 0], [0.2, 0, -1.3]]}, {"site": "C2", "mean": -2.55, "tensor": [[-2.97, 0, 0], [0, -3.09, 0.31], [0, 0.19, -1.6]]}, {"site": "C3", "mean": -2.49, "tensor": [[-3.03, -0.14, 0.15], [0.19, -3.03, -0.25], [-0.17, -0.29, -1.4]]}]}, "structure": {"cell": {"a": 10.881, "b": 9.429, "c": 7.413}, "sites": [["Mg", "8d", 0.1523, 0, 0], ["Mg", "8f", 0, 0.221, 0.4893], ["B", "8e", 0.25, 0.0941, 0.25], ["B", "8f", 0, 0.0883, 0.2242], ["B", "16g", 0.1278, 0.1592, 0.7448], ["C", "8e", 0.25, 0.4267, 0.25], ["C", "8f", 0, 0.0795, 0.7696], ["C", "16g", 0.1245, 0.1746, 0.2238]], "relaxed_in": "r²SCAN", "starting_structure": "a calculated one from the Materials Project"}, "ground_state": {"method": "r²SCAN", "program": "dft", "energy_above_hull_meV_per_atom": 0, "magnetic_order": "none"}, "notes_on_the_results": {"notes": ["Where the gap without exact exchange is narrow or closed, as it is here, HSE06's electronic permittivity can be far off."]}, "run_times": {"this_property": ["HSE06 single point (40 atoms, 3×3×3 k-mesh): 25 s on 16 vCPUs (AMD EPYC).", "HSE06 DFPT permittivity and Born charges with their ground state (40 atoms, 3×3×3 k-mesh, further k-points of its own for the field's response): 5.6 min on 32 vCPUs (AMD EPYC).", "Together these used 3.1 vCPU-hours."]}}